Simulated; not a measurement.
{"formula": "CsTl2MnBr8", "space_group": "P2/m", "property": "magnetic ground state among collinear orders", "method": {"name": "r²SCAN+U+rVV10 (U = 1.7 eV on Mn)", "program": "dft", "known_error": "On oxides and halides with a U in our tests, it told rightly whether a magnet has a net moment or is an antiferromagnet in 158 of 184, missed measured ordered moments by 0.3 μB on average, and gave an order to 10 of 11 that really have none. Its competing phases and elements may have used any of our builds. Put on one zero, their energies agreed within 0.13 meV per atom in nine of ten, but about one magnetic run in fifty ended in another state."}, "notes": ["The moments are spins alone, and a site's is that within a sphere whose radius is about 0.4 of its atom's shortest bond.", "A label such as Br1 counts that element's sites, in the structure's order.", "The values with spin–orbit coupling rest on a further run, with no atom moved and the spins started along c. All the others leave it out.", "The polarisation is averaged over about 0.1 eV.", "Moments that are too large can reverse the polarisation's sign, as they do in iron."], "caution": "Some of these results are doubtful; see the notes after them.", "structure": {"cell": {"a": 5.855, "b": 7.114, "c": 9.424, "beta": 106.04}, "sites": [["Cs", "1a", 0, 0, 0], ["Tl", "2n", 0.3379, 0.5, 0.674], ["Mn", "1c", 0, 0, 0.5], ["Br", "2m", 0.3506, 0, 0.7199], ["Br", "2n", 0.2456, 0.5, 0.0007], ["Br", "4o", 0.1668, 0.2514, 0.3693]], "relaxed_in": "r²SCAN+U+rVV10 (U = 1.7 eV on Mn)", "starting_structure": "a calculated one from the Alexandria database"}, "values": {"magnetic_order": "ferromagnetic", "kind_of_order_is_decided_in_this_method": false, "net_moment_μB_per_formula_unit": 3.15, "magnetisation_T": 0.097, "site_moments_μB": {"Mn": 3.72, "Br1": -0.09, "Br3": -0.09}, "spin_polarisation_at_fermi_level_percent": 79, "with_spin_orbit": {"sizes_of_spin_moments_μB": {"Mn": 3.73}, "net_spin_moment_μB_per_formula_unit": 3.22}, "without_it_on_the_same_k_points": {"sizes_of_spin_moments_μB": {"Mn": 3.72}, "net_spin_moment_μB_per_formula_unit": 3.19}, "list_of_orders": [{"order": "parallel spins", "energy_meV_per_magnetic_atom": 0}, {"order": "spins opposed in none of the Mn–Mn pairs at 5.86 Å, none at 7.11 Å and all at 9.42 Å", "energy_meV_per_magnetic_atom": 3.1}, {"order": "spins opposed in all of the Mn–Mn pairs at 5.86 Å, none at 7.11 Å and none at 9.42 Å", "energy_meV_per_magnetic_atom": 7.4}, {"order": "spins opposed in all of the Mn–Mn pairs at 5.86 Å, none at 7.11 Å and all at 9.42 Å", "energy_meV_per_magnetic_atom": 7.5}]}, "ground_state": {"method": "r²SCAN+U+rVV10", "program": "dft", "energy_above_hull_meV_per_atom": 116}, "notes_on_the_results": {"notes": ["By their coarse meshes of k-points, the list's energies can be several meV off.", "The magnetic order is undecided, since the lowest states are too close to rank with confidence. One of them has opposed spins and no net moment, and the values are for another.", "This is the lowest state found from nine collinear starts. The list's distances and energies, per Mn, are from rougher runs with fewer k-points, on the structure relaxed from parallel spins. With the two compared states relaxed and with the full k-points, the best other state lies 1.5 meV per Mn higher. The list leaves out further states, from +13.8 up.", "The electrons with a U may settle in several states, and this is the lowest that a search found in this cell.", "The crystal comes out as a metal with its U, which suits insulators: a U favours moments, and an order of charges or orbitals that would open a gap can be missed."]}}